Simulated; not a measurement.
{"formula": "Ta5Si3", "space_group": "I4/mcm", "property": "relaxed structure and ground state", "method": {"name": "r²SCAN+D3", "program": "dft", "in_general": "The crystal is relaxed with density functional theory in a plane-wave PAW code, using r²SCAN+D3, with spin. That is r²SCAN, a meta-GGA functional, with the D3(BJ) correction for dispersion forces. DFT starts from a learned potential's guess (PET-MAD or PET-OMat) where that lies near the starting structure, and from the starting structure too where the guess goes far. A few collinear magnetic orders are tried wherever a moment survives, and the relaxation keeps the starting symmetry unless such an order lowers it. All this is at 0 K, for perfectly ordered crystals, without zero-point energy, spin–orbit coupling or a Hubbard U. D3 adds an attraction between pairs of atoms, whose strength goes by their elements and their numbers of neighbours. It is used with Becke–Johnson damping and without its three-body term. D4 has one, but its pair terms differ too, since they depend on charges and have other fitted numbers. In the binding between layers, chains or molecules, that difference outweighed the triples in about half of 38 crystals that we compared. For some elements the pairs' strength can change abruptly with the number of neighbours, which put steps of up to 75 meV per atom in the energies of their measured crystals as we scaled the cells. Such steps turned up with Cr, Mn, Fe, Co, Ni, Ge, Mo, Tc, Ru, Pd, In, Sn, W, Re, Tl and Pb, though seldom with some of them."}, "values": {"volume_Å3_per_atom": 15.59, "density_g_per_cm3": 13.17, "formation_energy_eV_per_atom": -0.707, "band_gap_eV": 0.0, "magnetic_order": "none"}, "structure": {"cell": {"a": 6.501, "c": 11.801}, "sites": [["Ta", "4c", 0, 0, 0], ["Ta", "16l", 0.165, 0.665, 0.15], ["Si", "4a", 0, 0, 0.25], ["Si", "8h", 0.3704, 0.8704, 0]], "relaxed_in": "r²SCAN+D3", "starting_structure": "a measured one from the Crystallography Open Database", "before_relaxation": {"space_group": "I4/mcm", "cell": {"a": 6.517, "c": 11.873}, "sites": [["Ta", "4c", 0, 0, 0], ["Ta", "16l", 0.166, 0.666, 0.15], ["Si", "4a", 0, 0, 0.25], ["Si", "8h", 0.375, 0.875, 0]]}}, "measured": ["Measured at an unlisted temperature: a = 6.517 Å and c = 11.873 Å (Planseeberichte für Pulvermetallurgie 9, 54, 1961; COD 1528331). The relaxed volume is 1.1% smaller. In the measured cell, the relaxed fractional coordinates put every atom within 0.05 Å of its measured place. One Si atom's nearest Si in the measured crystal lies at 2.30 Å, and in the relaxed one those two lie 2.38 Å apart. Either the calculation or the measurement may be at fault, since published coordinates are often much less sure than the cell."], "notes_on_the_results": {"notes": ["Relaxed Ta₅Si₃: space group I4/mcm, 16 atoms in the primitive cell, 15.59 Å³ per atom, 13.17 g/cm³", "Neighbours: Ta1 has 6 Si (4 at 2.55 and 2 at 2.95 Å) and 8 Ta at 3.00 Å. Ta2 has 5 Si (1 at 2.59, 2 at 2.62 and 2 at 2.70 Å) and 10 Ta at 2.83 to 3.43 Å. Si1 has 10 Ta (8 at 2.70 and 2 at 2.95 Å). Si2 has 1 Si at 2.38 Å and 8 Ta (2 at 2.55, 2 at 2.59 and 4 at 2.62 Å).", "Formation energy: −0.707 eV per atom, from bcc Ta (space group Im-3m) and Si (space group Fd-3m).", "Magnetism: no moments. No lower state came from starting with parallel spins.", "Band gap (r²SCAN+D3): none, so it is a metal. The density of states at the Fermi level, averaged over about 0.1 eV, is 0.33 per eV per atom."]}, "run_times": {"this_calculation": ["r²SCAN+D3 single point, 5 runs (16 atoms): from 10 s (147 k-points, light settings) to 25 s (432 k-points) on 4 vCPUs (Intel Xeon), summing to 86 s.", "r²SCAN+D3 relaxation, 2 runs (16 atoms): 10 s (144 k-points, 5 steps) and 11 s (432 k-points, 3 steps) on 16 vCPUs.", "r²SCAN+D3 single point with band energies (16 atoms, 200 k-points, bands at 90 k-points): 8 s on 16 vCPUs (AMD EPYC).", "s-dftd3, D3 dispersion energies at several volumes (16 atoms): 1 s on 4 vCPUs (Intel Xeon).", "Together these used 14 vCPU-minutes."]}}